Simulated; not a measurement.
{"fragment": "CH3OH", "formula": "CH4O", "covered_by": "(Cp)*, 3 in the cell, or 1.6 a nm²", "abbreviations": {"Cp": "cyclopentadienyl, C5H5"}, "face": "Ir(211)", "about": "Part of a network of reactions for the thermal atomic layer deposition of Ir on itself. The slab was cut from the crystal at rev-vdW-DF2's lattice (a = 3.859 Å), and is 8.5 Å thick, with its lowest 50% of atoms held. It has (111) terraces three atoms wide, between (100) steps. In rev-vdW-DF2's tests of this slab with Cl, CO and an adatom, a finer k-mesh than the energies' moved an energy of adsorption by up to 0.008 eV (0.4%), a wider cell (where the site was the same) by 0.009 eV (0.5%), and more held layers by 0.02 eV (1.2%), where the percentages are of those energies' mean size.", "method": "Plane-wave PAW DFT in our DFT code. rev-vdW-DF2 made the structures and vibrations, from starts that learned potentials proposed, and r²SCAN+rVV10, optB88-vdW and RPBE are single points on those structures. optB88-vdW is close kin to rev-vdW-DF2, so their agreement shows little. RPBE has no dispersion, so it binds large fragments too weakly, to the slab and to each other. A star marks what is adsorbed. Energies are electronic, with no zero-point energy unless they say so. PET-MAD ran with D3 dispersion. The slab is Ir120, with its lowest 60 atoms held, in a cell of 1.82 nm² by 25 Å, with a dipole correction. Its k-mesh is 2×2 shifted for structures and 2×2 shifted for energies, which are extrapolated from a Gaussian smearing of 0.2 eV. Each energy had a search for lower electronic states. rev-vdW-DF2's also tested for a magnet, and the other methods have spin only where it found one. In a bond or a structure the slab's atoms are marked (s) and the layer's (l), and z is from the slab's highest atom under the layer alone. Atoms count as bonded within 1.22 times the sum of their covalent radii plus 0.1 Å, and hollows of different stacking aren't told apart. Wavenumbers are with the slab held still, so by the reduced mass the stretch of a bond to one of its atoms is too low, by up to about half where that atom is much the lighter. The layer is held still too, so the stretch of a heavy atom's bond to one of its light atoms can be several times too low. The layer's copies are spectators, and whatever the equation names is added to them. Every structure has that same count, which stay whole on the slab but are arranged anew, and its energy is taken against the layer alone, as its own search arranged it, which needn't be the lowest way. What is added can squeeze the spectators into the rest of a small cell, which can cost more than on a wide face at this coverage. Only a metal atom that is added, bare or in a complex, may bond to spectators, and not if one of its ligands is their like. Any other bond to one counts as another species, and so as another step. Whether such a layer would form, or last at a process's temperature, isn't tested here.", "the_layer_alone_in_rev-vdW-DF2": {"copies_by_their_bonds": {"C to 1 Ir (×5)": 3}}, "known_errors": ["Against 9 binding energies of H, O and small molecules on Ru, Rh and Ir, derived from measurements, the mean absolute error was 0.33 eV (29% of the mean size) in rev-vdW-DF2, 0.49 (43%) in r²SCAN+rVV10, 0.33 (29%) in optB88-vdW and 0.29 (25%) in RPBE. In rev-vdW-DF2, all of them were too strong. RPBE's error is mostly that of NH₃ and two alkanes, which it binds too weakly or not at all. In rev-vdW-DF2, 7 differences between them of over 0.2 eV (0.61 on average) were 25% off, and 100% had the right sign. So rev-vdW-DF2 missed our pass mark (0.2 eV and 25%, with differences under 50% off and 85% right in sign). Trends between faces are barely tested. No measured case had a halogen, a precursor or a large ligand, or was on Mo or a compound.", "That check is of clean faces. Among spectators only two values were checked, water's binding among O on Ru and CO's barrier to burning among O on Rh (with 0.44 of a layer, against the measured 0.5), and the mean absolute error was 0.18 eV (20% of the mean size) in rev-vdW-DF2, 0.33 (37%) in r²SCAN+rVV10, 0.18 (21%) in optB88-vdW and 0.27 (30%) in RPBE. These are too few for a pass.", "A lower arrangement may exist. A fragment that is no step's reactant has seldom had such a start.", "Of 161 random states and tops on covered faces, a search twice as long from another seed found one lower by over 0.1 eV for 29 (18%), by 1.12 eV at most, and only a higher one for 25. It found one for 1 of the 2 that had none.", "In 14 random cases with no spin in the narrower cells, VASP's r²SCAN+rVV10 gave the saddles' heights over their two ends within 0.008 eV of this program's on average (1.0% of their mean size), and 0.04 eV at worst."], "search": "The learned potential PET-MAD relaxed 66 starts, and then 32 changes to the lowest. Another learned potential relaxed the lowest again. DFT relaxed 4 of the proposed structures.", "reaction": "CH3OH(g) → CH3OH*", "its_energy_eV": {"covered": {"rev-vdW-DF2": -0.8, "r²SCAN+rVV10": -0.98, "optB88-vdW": -0.82, "RPBE": -0.07, "range": "0.91 eV, 136% of their mean size (0.18 eV without RPBE)", "signs": "agree"}, "clean": {"rev-vdW-DF2": -0.92, "r²SCAN+rVV10": -1.11, "optB88-vdW": -0.93, "RPBE": -0.27}}, "rise_from_the_clean_face_eV": {"rev-vdW-DF2": 0.12, "r²SCAN+rVV10": 0.14, "optB88-vdW": 0.11, "RPBE": 0.2, "range": "0.09 eV, 63% of their mean size (0.03 eV without RPBE)", "signs": "agree"}, "in_rev-vdW-DF2": {"bonded": "O to 1 Ir", "bonded_on_the_clean_face": "O to 1 Ir", "bonds_to_the_slab_Å": {"O5–Ir(s)": [2.26]}, "own_bonds_Å": {"C1–H2": 1.1, "C1–H3": 1.1, "C1–H4": 1.1, "C1–O5": 1.45, "O5–H6": 0.99}, "bader_charge_e": 0.05, "bader_charges_e": {"C1": 0.43, "H2": 0.04, "H3": 0.05, "H4": 0.01, "O5": -1.04, "H6": 0.56}, "work_function_eV": {"the_layer_alone": 4.24, "with_it": 4.05}, "wavenumbers_cm-1": "77 88 115 175 188 266 613 949 1060 1129 1310 1405 1425 1434 2917 2990 3050 3296", "to_the_nearest_spectators_Å": ["H4–H(l) 2.57", "O5–H(l) 2.73", "H3–H(l) 4.08"], "structure_Å": "C1 0.00 0.00 2.35; H2 -0.96 0.31 2.78; H3 0.35 0.77 1.64; H4 0.74 -0.18 3.14; O5 -0.24 -1.25 1.65; H6 0.56 -1.48 1.11; Ir(s) -1.68 -1.28 -0.08; H(l) 3.18 -0.09 2.34; H(l) -0.19 -3.84 2.51; H(l) 2.35 4.30 2.08"}, "notes": ["Some of the clean face's values are from a cell of another width."], "run_times": ["a search for a fragment's layers with the learned potential PET-MAD (220 atoms): 7,544 s on 16 vCPUs (AMD EPYC).", "anneals by molecular dynamics, and relaxations with a learned potential, and not DFT (150 atoms): 92 s on one shared H100.", "relaxations with a learned potential, and not DFT, 2 runs (150 to 156 atoms): 2 to 3 s each on one shared H100.", "rev-vdW-DF2 relaxation of a slab in our DFT code, 8 runs (150 to 156 atoms): 467 to 1,571 s each on 16 vCPUs (AMD EPYC, Intel Xeon).", "rev-vdW-DF2 single point on a slab in our DFT code, with a search for lower electronic states, 4 runs (150 to 156 atoms): 77 to 904 s each on 16 vCPUs (AMD EPYC, Intel Xeon).", "a search for a fragment's poses with the learned potential PET-MAD (126 atoms): 439 s on 16 vCPUs (AMD EPYC).", "a search for a fragment's poses among spectators with the learned potential PET-MAD (156 atoms): 448 s on 16 vCPUs (Intel Xeon).", "r²SCAN+rVV10 single point on a slab in our DFT code, with a search for lower electronic states, 2 runs (150 to 156 atoms): 269 to 275 s each on 16 vCPUs (AMD EPYC).", "optB88-vdW single point on a slab in our DFT code, with a search for lower electronic states, 2 runs (150 to 156 atoms): 152 to 316 s each on 16 vCPUs (Intel Xeon).", "RPBE single point on a slab in our DFT code, with a search for lower electronic states, 2 runs (150 to 156 atoms): 76 to 98 s each on 16 vCPUs (AMD EPYC, Intel Xeon).", "rev-vdW-DF2 force constants of an adsorbate by finite differences in our DFT code (156 atoms): 2,086 s on 16 vCPUs (Intel Xeon)."]}